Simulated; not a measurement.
{"formula": "RhF4", "space_group": "Fdd2", "property": "band gap and magnetic moments under pressure", "method": {"name": "r²SCAN, from cells of slightly less and more volume with the shape and atoms relaxed, at 0 K", "program": "dft", "known_error": "In our tests of r²SCAN on nine mostly stiff crystals without moments, the gap's dE/d ln V was on average 1.0 eV from the measured one and its dE/dP 7 meV per GPa, though a soft crystal's error per GPa can be many times that, and those tests say nothing of a magnet's slopes."}, "notes": ["The remaining notes are on the crystal's structure and ground state.", "r²SCAN can choose the wrong magnetic order, or give one to a crystal that really has none."], "caution": "Some of these results are doubtful; see the notes after them.", "structure": {"cell": {"a": 9.084, "b": 9.532, "c": 5.805}, "sites": [["Rh", "8a", 0, 0, 0], ["F", "16b", 0.1205, 0.0836, 0.2537], ["F", "16b", 0.1204, 0.0841, 0.789]], "relaxed_in": "r²SCAN", "starting_structure": "a calculated one from the Open Quantum Materials Database"}, "values": {"gap_slope_with_pressure_meV_per_GPa": -20.6, "gap_slope_with_log_volume_eV": 0.65, "least_direct_gap_slope_with_log_volume_eV": 0.18, "log_moment_slope_with_log_volume": 0.03, "hydrostatic_bulk_modulus_GPa": 31.6}, "ground_state": {"method": "r²SCAN", "program": "dft", "energy_above_hull_meV_per_atom": 0, "band_gap_eV": 0.19, "magnetic_order": "ferromagnetic"}, "notes_on_the_results": {"notes": ["With 1% less and more volume (steps of 0.01 in ln V), and the shape and atoms relaxed, in the same magnetic order, the pressure changes by +0.33 and −0.31 GPa, which is a bulk modulus of 31.6 GPa. Each 1% of volume changes a by 0.14%, b by −0.05% and c by 0.90%.", "The r²SCAN gap changes by −7 meV when squeezed and by +6 meV when stretched, so dE/d ln V is 0.65 eV and dE/dP is −20.6 meV per GPa.", "The least direct gap changes by −2 meV when squeezed and by +1 meV when stretched, so its dE/d ln V is 0.18 eV and its dE/dP is −5.6 meV per GPa.", "The integral of the spin density's size, which is 0.21 μB per atom, changes by −0.03% when squeezed and by +0.03% when stretched, so d ln m/d ln V is 0.03. The net moment doesn't change.", "A slope of under 1 eV in the volume is within the method's error, so even its sign is unsure.", "The remaining notes are on the crystal's structure and ground state.", "Without a U, the gap in r²SCAN of a compound with moments on an open d shell can be several times too narrow.", "The ground state leaves out spin–orbit coupling, which is strong on Rh, and can change or remove the moments, and with them the order and any gap."]}, "run_times": {"this_property": ["r²SCAN relaxation in a fixed cell, 6 runs (10 atoms, 7×7×7 k-mesh, spin-polarised): from 15 s (2 steps) to 28 s (4 steps) on 16 vCPUs (AMD EPYC), summing to 2.1 min.", "r²SCAN single point with band energies, 3 runs (10 atoms, 7×7×7 k-mesh, bands at 164 k-points, spin-polarised): 18 to 45 s each on 16 vCPUs, summing to 1.8 min.", "Together these used 63 vCPU-minutes."]}}